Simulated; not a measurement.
{"formula": "HgIn4I2Cl2", "space_group": "C2/m", "property": "band gap", "method": {"name": "HSE06, without phonons or spin–orbit coupling, but for the values that name the coupling", "program": "dft", "known_error": "In our tests on 31 oxides and halides of Zn, Cd, Ga, In, Ge, Sn or Sb, HSE06's gap was nearly always narrower than the measured one, by 0.55 eV on average."}, "notes": ["HSE06's band edges were sought on its k-mesh, at points where the ground state's bands lie at or near their edges, and where its own levels pointed to a narrower gap. So a place that symmetry doesn't fix is usually taken from those bands, and is only rough.", "The change that spin–orbit coupling makes to the gap is from HSE06 made self-consistent with it.", "Coordinates of k are in the reciprocal axes of the conventional cell."], "structure": {"cell": {"a": 20.671, "b": 4.631, "c": 6.397, "beta": 106.07}, "sites": [["Hg", "2a", 0, 0, 0], ["In", "4i", 0.2565, 0, 0.3045], ["In", "4i", 0.4525, 0, 0.2411], ["I", "4i", 0.1116, 0, 0.5326], ["Cl", "4i", 0.3211, 0, 0.9516]], "relaxed_in": "r²SCAN+rVV10", "starting_structure": "a calculated one from the Alexandria database"}, "values": {"band_gap_eV": 0.25, "gap_type": "indirect", "valence_top_at": "zone-boundary point k = (1, 0, −0.5)", "conduction_bottom_at": "near k = (0, 0.43, 0)", "least_direct_gap_eV": 0.9, "least_direct_gap_at": "zone-boundary point k = (1, 0, −0.5)", "band_gap_with_spin_orbit_eV": 0.17, "least_direct_gap_with_spin_orbit_eV": 0.78}, "ground_state": {"method": "r²SCAN+rVV10", "program": "dft", "energy_above_hull_meV_per_atom": 43, "band_gap_eV": 0.15, "band_gap_with_spin_orbit_eV": 0.07, "magnetic_order": "none"}, "run_times": {"this_property": ["HSE06 single point with band energies, 3 runs (9 atoms): from 6 s (15 k-points, bands at 2 k-points) to 17 s (64 k-points, bands at 7 k-points) on 16 vCPUs (AMD EPYC), summing to 39 s.", "HSE06+SOC single point with band energies (9 atoms, 15 k-points, bands at 2 k-points): 35 s on 16 vCPUs (AMD EPYC).", "Together these used 20 vCPU-minutes."]}}